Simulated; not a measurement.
{"step": "a step that breaks O158–Al230, Al178–F286, O197–H287 and Al276–F286 and forms O158–H287, O197–Al275, Al228–F286 and Al230–F286, which the search gave in place of Al–O + HF → Al–F + H–O", "site": "one of the stack's own Al–O bonds", "place": "1.6 Å into the amorphous Al₂O₃ from interface 1, the Ga face, (0001), of Al₀.₂₅Ga₀.₇₅N under Al₂O₃", "stack": "Al₂O₃ on Al₀.₂₅Ga₀.₇₅N(0001)", "model": "The clean cell has 285 atoms and is 11.5 × 11.5 Å in the plane. It repeats 13 Å of Al₀.₂₅Ga₀.₇₅N and 11 Å of amorphous Al₂O₃, with no vacuum. The cell is a periodic stack of 13 Å of Al₀.₂₅Ga₀.₇₅N(0001), at GaN's r²SCAN lattice in the plane, and 11 Å of amorphous Al₂O₃, of about 3.2 g/cm³. The alloy's Al atoms lie at random, while its band edges are those of an ordered crystal. The channel's two faces have 12 N–Al, 10 Ga–O, 4 Al–O, 3 N–H and 1 Ga–H bonds. The film has just enough oxygen to close every shell. The learned potentials NEP89 and PET-MAD melted the film and cooled it over about 110 ps, with restraints that kept the faces' chosen bonds, the layers and a small dipole, and hindered its crystallising. It was chosen from several such quenches for a clean gap and a weak field in the channel, in r²SCAN, as Al₂O₃ on GaN(0001), whose elements were then changed. r²SCAN made and undid 24 defects in it, to let it settle, and relaxed its atoms and its period. A real interface has many local structures, and this is only one model. The disorder of so small a cell leaves a built-in field of about 0.6 V/nm in the film, in HSE06, which shifts its levels with depth. The Al₂O₃ has partly ordered, following the crystal, with its O in five planes, so it is no true glass, though its band edges are taken as the glass's.", "method": "Plane-wave PAW DFT in our DFT code, with waves that fade out about a cutoff of 510 eV and end at 561, the one k-point (¼, ¼, ¼) and 0.01 eV of Gaussian smearing. A model of springs sketched routes for this step, with its possible partners and the sides from which they meet. PET-MAD and another learned potential followed those, and proposed 1 route. The meta-GGA r²SCAN took a single point at each one's top, and relaxed the ends of each, with all atoms free in a fixed lattice. It ran a climbing-image nudged elastic band of five inner images on 1 of them. The screened hybrid HSE06 then relaxed that route's ends and band again. The values in the double range-separated hybrid HISS are single points on HSE06's structures. The values in r²SCAN+rVV10 and the GGA RPBE are single points on r²SCAN's structures. The periodic images of each stage's fitted dipole are removed by this study's own model of layered dielectrics. Every functional's start, top and end were solved with a search for lower electronic states. This is one step at one site of one model, and another mechanism can be lower. The energies have no vibrations, tunnelling or temperature.", "known_errors": "Against 10 measured activation energies of H₂'s reaction with dangling bonds and of the H's loss, with zero-point terms, HSE06 was 0.35 eV off on average (16% of their size). That missed our marks, but beat predicting no change between like cases. The others' mean misses were: HISS 0.36 eV (17%), r²SCAN 0.39 eV (18%). At the Si and Ge of a channel, its barriers counted from H₂ in the gas were on average 0.33 eV too low (21%), and its energies to free an H atom 0.48 eV too high (18%). Some of the measured barriers count from H₂ dissolved in the oxide, which could move that first error by 0.1 eV (6%) either way. Those are all in Si, SiGe, SiC or SiO₂, and no other material's, passivant's or step's energy was checked. In 162 cases drawn at random, a wider search from another seed found a top over 0.1 eV lower in r²SCAN for 11, by up to 1.05 eV (65% of its barrier). In 124 cases, VASP's r²SCAN barrier on the same structures differed by 0.01 eV on average (0.9%).", "notes": ["The path was begun for the named step, so a more direct one between these ends can be much lower.", "In HSE06 and r²SCAN the step between the relaxed ends differs from its name, as O197–H287 also breaks and F286–H287 is parted at both ends."], "conventions": "The reaction energy is the end's less the start's. Each is this route's own local minimum, with the reactants or the products side by side, and their lowest form can lie well under it. Atoms keep their numbers in the clean stack, but for added ones and the site's own H, which follow those, and z runs across the layers. Each near atom is given in one periodic image, so a bond may cross the cell's edge. An IAO charge is an atom's charge in our DFT code's intrinsic atomic orbitals.", "bonds_in_HSE06": {"broken": ["O158–Al230", "Al178–F286", "O197–H287", "Al276–F286"], "formed": ["O158–H287", "O197–Al275", "Al228–F286", "Al230–F286"]}, "barrier_eV": {"HSE06": 2.43, "HISS": 2.48, "r²SCAN": 2.48, "r²SCAN+rVV10": 2.49, "RPBE": 2.45}, "reverse_barrier_eV": {"HSE06": 0.35, "HISS": 0.4, "r²SCAN": 0.32, "r²SCAN+rVV10": 0.3, "RPBE": 0.2}, "reaction_energy_eV": {"HSE06": 2.08, "HISS": 2.08, "r²SCAN": 2.16, "r²SCAN+rVV10": 2.18, "RPBE": 2.25}, "eV over the neutral site alone and HF in the gas": {"start": {"HSE06": -0.82, "HISS": -1.0, "r²SCAN": -1.08, "r²SCAN+rVV10": -1.27, "RPBE": -0.11}, "top": {"HSE06": 1.6, "HISS": 1.48, "r²SCAN": 1.4, "r²SCAN+rVV10": 1.21, "RPBE": 2.34}, "end": {"HSE06": 1.26, "HISS": 1.08, "r²SCAN": 1.09, "r²SCAN+rVV10": 0.91, "RPBE": 2.14}}, "agreement_of_the_functionals": {"spread_of_the_barrier": "0.06 eV, or 2% of HSE06's barrier", "all_give_the_reaction_energy_one_sign": true}, "paths": {"HSE06": {"distance_along_it_angstrom": [0.0, 1.89, 4.01, 5.65, 7.36, 9.43, 11.93], "uncorrected_energy_eV": [0.0, 1.14, 1.9, 1.94, 2.42, 2.2, 2.08], "lengths_angstrom": {"O158–Al230": [1.94, 1.94, 1.98, 2.15, 2.87, 2.86, 3.01], "O158–H287": [2.49, 2.76, 2.49, 1.16, 1.26, 0.97, 0.98], "Al178–F286": [1.91, 2.87, 3.82, 4.47, 3.48, 2.97, 3.2], "O197–Al275": [3.08, 2.95, 2.38, 2.15, 2.01, 1.88, 1.91], "O197–H287": [0.97, 1.01, 1.5, 2.74, 3.09, 3.09, 4.83], "Al228–F286": [4.98, 3.8, 2.96, 3.28, 2.9, 1.89, 1.85], "Al230–F286": [3.88, 3.48, 2.95, 3.31, 2.36, 1.86, 1.83], "Al276–F286": [1.86, 1.74, 2.8, 2.98, 3.14, 4.29, 4.05], "F286–H287": [2.35, 1.33, 0.98, 1.14, 1.02, 1.93, 2.9]}}, "r²SCAN": {"distance_along_it_angstrom": [0.0, 1.83, 3.93, 5.58, 7.31, 9.45, 12.16], "uncorrected_energy_eV": [0.0, 1.17, 1.88, 1.95, 2.48, 2.26, 2.16], "lengths_angstrom": {"O158–Al230": [1.94, 1.94, 1.98, 2.13, 2.86, 2.78, 2.99], "O158–H287": [2.48, 2.74, 2.49, 1.18, 1.26, 0.97, 0.98], "Al178–F286": [1.92, 2.83, 3.79, 4.45, 3.47, 2.9, 3.19], "O197–Al275": [3.07, 2.97, 2.41, 2.15, 2.01, 1.88, 1.91], "O197–H287": [0.98, 1.02, 1.47, 2.71, 3.1, 3.0, 4.83], "Al228–F286": [4.98, 3.83, 2.97, 3.28, 2.91, 1.9, 1.86], "Al230–F286": [3.9, 3.51, 2.97, 3.3, 2.34, 1.88, 1.83], "Al276–F286": [1.86, 1.74, 2.75, 2.95, 3.14, 4.35, 4.04], "F286–H287": [2.33, 1.34, 0.99, 1.13, 1.03, 1.97, 2.91]}}}, "hydrogen's_vibrations_in_r²SCAN": {"moving_atoms_with_all_others_held": ["H287"], "harmonic_modes_per_cm": {"start": [550, 1207, 3446], "top": [1039, 1265, 2074], "end": [868, 1156, 3138]}, "note": "The top's unstable mode needs atoms that are held here, so it isn't among these, and the top's zero-point term keeps a mode too many.", "zero_point_energy_to_add_eV": {"barrier": {"H": -0.051, "D": -0.036}, "reverse_barrier": {"H": -0.049, "D": -0.034}, "reaction_energy": {"H": -0.002, "D": -0.002}}}, "rates": {"about": "Estimates as (kT/h) exp(−barrier/kT), with any zero-point term above, and with no entropy or tunnelling. They are for atoms that already lie as at that end, so the supply of a reactant isn't in them. A barrier under 0.15 eV has none, nor has a path with no top between its ends, or an end that is held or that lies over a dip. The isotope ratio is from the harmonic partition functions of the modes above. An error of 0.1 eV is a factor of 18 at 125 °C, and of 6 at 400 °C.", "forward at 125 °C": {"log10_per_second": {"HSE06": -17.2, "HISS": -17.8, "r²SCAN": -17.8, "r²SCAN+rVV10": -18.0, "RPBE": -17.4}, "spread_in_decades": 0.8, "rate_over_that_with_D_for_every_moving_H": 1.7}, "forward at 400 °C": {"log10_per_second": {"HSE06": -4.7, "HISS": -5.0, "r²SCAN": -5.0, "r²SCAN+rVV10": -5.1, "RPBE": -4.8}, "spread_in_decades": 0.4, "rate_over_that_with_D_for_every_moving_H": 1.4}, "reverse at 125 °C": {"log10_per_second": {"HSE06": 9.1, "HISS": 8.5, "r²SCAN": 9.5, "r²SCAN+rVV10": 9.7, "RPBE": 11.0}, "spread_in_decades": 2.5, "rate_over_that_with_D_for_every_moving_H": 1.6}, "reverse at 400 °C": {"log10_per_second": {"HSE06": 10.9, "HISS": 10.5, "r²SCAN": 11.1, "r²SCAN+rVV10": 11.3, "RPBE": 12.0}, "spread_in_decades": 1.5, "rate_over_that_with_D_for_every_moving_H": 1.3}}, "electrons_in_HSE06": {"gap of Al₀.₂₅Ga₀.₇₅N, eV": 3.71, "start": {"iao_charges": {"F286": -0.5, "H287": 0.4, "O158": -0.87, "Al230": 1.3}}, "top": {"iao_charges": {"F286": -0.48, "H287": 0.4, "O158": -0.88, "Al230": 1.33}}, "end": {"iao_charges": {"F286": -0.51, "H287": 0.37, "O158": -0.78, "Al230": 1.35}}}, "ends_in_HSE06": {"start": [{"atom": "F286", "bonds_angstrom": {"Al276": 1.86, "Al178": 1.912}, "bond_angles_degrees": [157.5]}, {"atom": "H287", "bonds_angstrom": {"O197": 0.973}}, {"atom": "O158", "bonds_angstrom": {"Al143": 1.818, "Al228": 1.832, "Al230": 1.941}, "bond_angles_degrees": [108.5, 121.0, 130.2]}, {"atom": "Al230", "bonds_angstrom": {"O225": 1.775, "O197": 1.827, "O151": 1.931, "O158": 1.941, "O212": 1.945}}], "end": [{"atom": "F286", "bonds_angstrom": {"Al230": 1.828, "Al228": 1.854}, "bond_angles_degrees": [129.7]}, {"atom": "H287", "bonds_angstrom": {"O158": 0.979}}, {"atom": "O158", "bonds_angstrom": {"H287": 0.979, "Al143": 1.798, "Al228": 1.826}, "bond_angles_degrees": [102.1, 115.0, 138.6]}, {"atom": "Al230", "bonds_angstrom": {"O225": 1.78, "O197": 1.824, "F286": 1.828, "O151": 1.881, "O212": 1.97}}]}, "near_atoms_in_HSE06_angstrom": {"start": {"H287": [-0.48, -0.55, 1.79], "F286": [-2.06, -2.23, 2.29], "O158": [0.0, 0.89, -0.19], "Al228": [1.59, 0.78, 0.72], "Al143": [-0.05, 0.68, -1.99], "Al230": [-1.39, 1.4, 1.06], "O278": [1.54, -0.66, 1.77], "O212": [0.08, 2.37, 1.87], "O151": [-2.83, 0.76, -0.07], "O162": [2.71, -0.09, -0.36], "O197": [-1.16, 0.0, 2.21], "N129": [1.23, -0.53, -2.72], "O154": [-2.45, -1.99, -0.11], "O171": [2.53, 1.88, 1.72], "Al213": [0.29, 3.83, 0.89], "N122": [0.32, 2.44, -2.6], "Al275": [-3.7, -0.79, 0.65], "Al147": [2.98, -0.04, -2.11], "Al218": [1.44, -0.95, 3.5], "O155": [1.71, 3.6, -0.23], "O207": [-0.01, -1.96, 3.75], "O206": [-0.19, -3.86, 1.65], "Al276": [-1.8, -3.41, 0.87], "O152": [-1.17, 4.05, -0.1], "O225": [-2.61, 2.29, 2.0], "Al178": [-1.58, -1.01, 3.68], "Ga140": [2.07, 3.06, -2.05], "Ga137": [-0.97, 3.79, -2.02], "Al174": [-0.25, -3.7, 3.42], "O267": [-4.62, -2.34, 1.83], "O170": [-3.29, -1.13, 4.18], "O217": [-1.78, -4.07, 4.06], "O234": [-2.97, -4.6, 1.55]}, "top, those over 0.1 Å from the start": {"H287": [0.0, 0.0, 0.0], "F286": [-0.56, -0.7, 0.49], "O158": [0.57, 1.02, -0.47], "Al228": [1.92, 0.79, 0.65], "Al143": [0.11, 0.73, -2.16], "Al230": [-1.64, 1.22, 1.34], "O278": [1.83, -0.59, 1.74], "O212": [-0.07, 2.14, 1.87], "O162": [3.04, -0.1, -0.38], "O197": [-2.11, -0.24, 2.24], "N129": [1.36, -0.54, -2.78], "O154": [-2.49, -2.13, -0.03], "O171": [2.47, 2.03, 1.73], "Al213": [0.3, 3.59, 0.84], "N122": [0.37, 2.5, -2.72], "Al275": [-3.54, -0.77, 0.92], "Al147": [3.09, -0.05, -2.14], "Al218": [1.43, -0.9, 3.39], "O207": [-0.09, -1.81, 3.57], "O206": [-0.18, -3.75, 1.53], "Al276": [-1.79, -3.58, 0.7], "O152": [-1.16, 3.93, -0.12], "O225": [-2.74, 2.4, 2.02], "Al178": [-1.67, -0.9, 3.78], "Al174": [-0.23, -3.58, 3.3], "O267": [-4.49, -2.33, 1.94], "O170": [-3.33, -1.21, 4.32], "O217": [-1.84, -3.76, 3.78]}, "end, those over 0.1 Å from the start": {"H287": [0.93, 2.21, -0.52], "F286": [-0.08, 0.1, 1.19], "O158": [0.72, 1.25, -0.61], "Al228": [1.67, 0.53, 0.78], "Al143": [0.09, 0.75, -2.21], "Al230": [-1.54, 1.18, 1.38], "O278": [2.03, -0.79, 1.89], "O212": [-0.14, 2.43, 1.96], "O151": [-2.68, 0.77, -0.06], "O162": [2.89, -0.21, -0.34], "O197": [-2.16, -0.32, 2.22], "N129": [1.34, -0.53, -2.77], "O154": [-2.33, -2.04, -0.01], "O171": [2.36, 1.9, 1.69], "Al213": [0.15, 3.85, 0.95], "N122": [0.35, 2.54, -2.76], "Al275": [-3.49, -0.75, 0.93], "O155": [1.57, 3.65, -0.28], "O207": [-0.1, -1.82, 3.61], "O206": [-0.19, -3.76, 1.56], "Al276": [-1.78, -3.56, 0.72], "O225": [-2.74, 2.33, 2.03], "Al178": [-1.68, -0.92, 3.77], "Ga140": [2.12, 3.1, -2.15], "Al174": [-0.23, -3.58, 3.33], "O267": [-4.45, -2.39, 1.93], "O170": [-3.33, -1.23, 4.33], "O217": [-1.86, -3.76, 3.75]}}, "run_times": ["r²SCAN relaxation in our DFT code (285 atoms): 55 s on 16 vCPUs (AMD EPYC).", "r²SCAN single point with a search for lower states in our DFT code, 4 runs (285 to 287 atoms): 111 to 220 s each on 16 vCPUs (AMD EPYC).", "sketches of the reaction's routes from a model of springs, 2 runs: 4 s each on 2 vCPUs (AMD EPYC).", "searches for saddles and their ends with a learned potential, and not DFT, 2 runs (287 atoms): 120 to 126 s each on one shared H100.", "search of the reaction's routes with the learned potential PET-MAD, 2 runs (287 atoms): 1,018 to 1,519 s each on 16 vCPUs (AMD EPYC).", "r²SCAN single point in our DFT code, 4 runs (287 atoms): 46 to 61 s each on 16 vCPUs (AMD EPYC, Intel Xeon).", "r²SCAN relaxation of a reaction's end in our DFT code, 10 runs (287 atoms): 91 to 211 s each on 16 vCPUs (AMD EPYC, Intel Xeon).", "r²SCAN elastic band in our DFT code, 2 runs (287 atoms): 1,128 to 1,430 s each on 16 vCPUs (AMD EPYC).", "HSE06 relaxation in our DFT code (285 atoms): 322 s on 16 vCPUs (AMD EPYC).", "HSE06 single point with a search for lower states in our DFT code, 3 runs (285 to 287 atoms): 34 to 42 s each on one H200.", "HSE06 relaxation of a reaction's end in our DFT code (287 atoms): 15 s on one H200.", "HSE06 relaxation of a reaction's end in our DFT code (287 atoms): 15 s on one H100.", "HSE06 elastic band in our DFT code (287 atoms): 126 s on one H200.", "HSE06 single point with a search for lower states in our DFT code (287 atoms): 39 s on one H100.", "HISS single point with a search for lower states in our DFT code, 2 runs (287 atoms): 55 to 57 s each on one H100.", "HISS single point with a search for lower states in our DFT code, 2 runs (285 to 287 atoms): 59 to 60 s each on one H200.", "RPBE single point with a search for lower states in our DFT code, 4 runs (285 to 287 atoms): 128 to 174 s each on 16 vCPUs (AMD EPYC).", "r²SCAN+rVV10 single point with a search for lower states in our DFT code, 4 runs (285 to 287 atoms): 185 to 214 s each on 16 vCPUs (AMD EPYC).", "r²SCAN displacements of hydrogen in our DFT code, 3 runs (287 atoms): 242 to 301 s each on 16 vCPUs (AMD EPYC)."]}